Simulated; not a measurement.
{"formula": "Ni6Rh5Pt", "space_group": "Immm", "property": "magnetic ground state among collinear orders", "method": {"name": "r²SCAN", "program": "dft", "known_error": "On metals of V to Ni other than oxides and halides in our tests, it told rightly whether a magnet has a net moment or is an antiferromagnet in 82 of 96, made strong magnets' net moments 14% too large on average, and gave moments to 13 of 22 that have no magnetic order. Its competing phases and elements may have used any of our builds. Put on one zero, their energies agreed within 0.13 meV per atom in nine of ten, but about one magnetic run in fifty ended in another state."}, "notes": ["The moments are spins alone, and a site's is that within a sphere whose radius is about 0.4 of its atom's shortest bond.", "A label such as Ni1 counts that element's sites, in the structure's order.", "The values with spin–orbit coupling rest on a further run, with no atom moved and the spins started along c. All the others leave it out.", "Moments that are too large can reverse the polarisation's sign, as they do in iron.", "In our tests r²SCAN made most magnetic metals' net moments too large, a few by over half. A weak moment can be several times too large, and even a large one may not be real.", "The magnetic orders were compared without spin–orbit coupling, which is strong on Rh, and can change which is lowest."], "caution": "Some of these results are doubtful; see the notes after them.", "values": {"magnetic_order": "ferromagnetic", "kind_of_order_is_decided_in_this_method": true, "net_moment_μB_per_formula_unit": 10.54, "magnetisation_T": 0.81, "site_moments_μB": {"Ni1": 1.0, "Ni2": 1.02, "Rh1": 0.93, "Rh2": 0.96, "Rh3": 0.9, "Pt": 0.4}, "spin_polarisation_at_fermi_level_percent": -56, "with_spin_orbit": {"sizes_of_spin_moments_μB": {"Ni": 0.99, "Rh": 0.9, "Pt": 0.38}, "net_spin_moment_μB_per_formula_unit": 10.26}, "without_it_on_the_same_k_points": {"sizes_of_spin_moments_μB": {"Ni": 1.0, "Rh": 0.91, "Pt": 0.39}, "net_spin_moment_μB_per_formula_unit": 10.38}, "list_of_orders": [{"order": "parallel spins", "energy_meV_per_magnetic_atom": 0}, {"order": "no moments", "energy_meV_per_magnetic_atom": 53}]}, "structure": {"cell": {"a": 3.723, "b": 7.249, "c": 11.176}, "sites": [["Ni", "4g", 0, 0.2488, 0], ["Ni", "8l", 0, 0.2506, 0.3328], ["Rh", "2b", 0, 0.5, 0.5], ["Rh", "4i", 0, 0, 0.1662], ["Rh", "4j", 0.5, 0, 0.33], ["Pt", "2c", 0.5, 0.5, 0]], "relaxed_in": "r²SCAN", "starting_structure": "a calculated one from the Alexandria database"}, "ground_state": {"method": "r²SCAN", "program": "dft", "energy_above_hull_meV_per_atom": 38}, "notes_on_the_results": {"notes": ["By their coarse meshes of k-points, the list's energies can be several meV off.", "The polarisation is averaged over about 0.1 eV, and is negative since it favours the minority spin.", "This is the lowest state found from 13 collinear starts. The list's distances and energies, per Ni or Rh atom, are from rougher runs with fewer k-points, on the structure relaxed from parallel spins. With the two compared states relaxed and with the full k-points, the best other state lies 45 meV per Ni or Rh atom higher."]}}